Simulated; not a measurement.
{"material": "TiAl(101) on Al-ended AlB₂(0001) (aluminium diboride structure)", "family": "metal films on ceramics with which they would react", "design": {"metal": "TiAl(101)", "substrate": "AlB2(0001):Al"}, "interface": "TiAl(101) on Al-ended AlB₂(0001) (aluminium diboride structure)", "metal_structure": "L1₀", "model": "A clean film on a clean face, at 0 K. It is strained to a common cell with at least six of its atoms to a layer, and never to a smaller one or a multiple of that, even where the two lattices match, so it usually meets the face at many different sites. The work of adhesion is the work to part them, or twice the metal's surface energy if that is less. The contact angle follows from it by the Young–Dupré equation.", "method": "r²SCAN+rVV10 with PAW at 450 eV, in the DFT code. The learned potential PET-MAD searched for the face's reconstruction and the film's placing, and DFT relaxed the lowest that it found, with the ceramic's lower half held and the film's outer layers rigid. There is no dipole correction. Each material's crystal and surface energy, and an insulator's band edges, were calculated once beforehand, and aren't among this design's timed runs.", "check_against_measurements": {"summary": "This method failed its check. On 45 pairs that would react, changes in the work of adhesion were 1.3 J/m² from those of liquid drops, mostly read at second hand, where 0.45 was allowed and predicting none gives 0.94. Under half of the large changes had the right sign. The drops' works were divided by 0.78, for temperature. A real drop lies on the products of its reaction, while this film lies on the unreacted crystal. The angle was not scored, and the height and any barrier are unchecked.", "properties": {}}, "known_limit": "The work to part is the strained film's, while the metal's surface energy is the unstrained one. The contact angle, the cap on the work of adhesion and any interface energy therefore mix the two, and may be biased where the strain changes the film's area by over 5%, as it does in this cell. The size of that bias wasn't calculated.", "warnings": ["This face's ending names its highest atoms, or an ionic crystal's highest cation, which needn't make up its whole outer plane.", "The film is perfectly ordered, and none of its elements is let gather at a face. Its contact angle is only formal."], "work_of_adhesion_J_per_m2": 3.01, "work_to_part_J_per_m2": 3.01, "work_to_part_before_sides_relax_J_per_m2": 3.28, "work_to_part_by_PET_MAD_J_per_m2": 3.07, "given_back_as_sides_relax_J_per_m2": {"film": 0.11, "ceramic": 0.16}, "contact_angle_degrees": 62, "metal_surface_energy_J_per_m2": 2.05, "ceramic_surface_energy_mean_of_both_faces_J_per_m2": 1.58, "first_layer_above_highest_ceramic_atom_angstrom": 2.23, "first_layer_to_nearest_ceramic_atom": {"Al–B": {"least_angstrom": 3.99, "mean_angstrom": 4.11, "film_atoms": 8, "film_atoms_near_the_least": 7, "near_means_within_angstrom": 0.35}, "Al–Al": {"least_angstrom": 2.55, "mean_angstrom": 2.69, "film_atoms": 8, "film_atoms_near_the_least": 8, "near_means_within_angstrom": 0.35}, "Ti–B": {"least_angstrom": 3.97, "mean_angstrom": 4.08, "film_atoms": 8, "film_atoms_near_the_least": 8, "near_means_within_angstrom": 0.35}, "Ti–Al": {"least_angstrom": 2.59, "mean_angstrom": 2.65, "film_atoms": 8, "film_atoms_near_the_least": 8, "near_means_within_angstrom": 0.35}}, "in_the_top_angstrom_of_a_cell_of_the_bare_face": "1 Al", "area_angstrom2": 100.9, "film_principal_strains": [-0.0384, -0.0525], "angle_as_laid_between_film_shortest_in_plane_bond_and_face_shortest_repeat_degrees": 13.9, "k_mesh": [3, 3, 1], "crystals": ["AlB₂ is indexed in P6/mmm, with a = 2.994 Å, c = 3.259 Å, as DFT relaxed it. It started from the Materials Project's entry mp-944, which PET-MAD relaxed first.", "TiAl is indexed in P4/mmm, with a = 2.806 Å, c = 4.057 Å, as DFT relaxed it. It started from the Materials Project's entry mp-1953, which PET-MAD relaxed first."], "structure_relaxed_by_PET_MAD": {"cell_angstrom": [[-10.477, 2.592, 0.0], [2.994, -10.37, 0.0], [0.0, 0.0, 28.455]], "elements": ["B", "B", "B", "B", "B", "B", "B", "B", "B", "B", "B", "B", "B", "B", "B", "B", "B", "B", "B", "B", "B", "B", "B", "B", "B", "B", "Al", "Al", "Al", "Al", "Al", "Al", "Al", "Al", "Al", "Al", "Al", "Al", "Al", "B", "B", "B", "B", "B", "B", "B", "B", "B", "B", "B", "B", "B", "B", "B", "B", "B", "B", "B", "B", "B", "B", "B", "B", "B", "B", "Al", "Al", "Al", "Al", "Al", "Al", "Al", "Al", "Al", "Al", "Al", "Al", "Al", "B", "B", "B", "B", "B", "B", "B", "B", "B", "B", "B", "B", "B", "B", "B", "B", "B", "B", "B", "B", "B", "B", "B", "B", "B", "B", "Al", "Al", "Al", "Al", "Al", "Al", "Al", "Al", "Al", "Al", "Al", "Al", "Al", "Ti", "Ti", "Ti", "Ti", "Ti", "Ti", "Ti", "Ti", "Al", "Al", "Al", "Al", "Al", "Al", "Al", "Al", "Ti", "Ti", "Ti", "Ti", "Ti", "Ti", "Ti", "Ti", "Al", "Al", "Al", "Al", "Al", "Al", "Al", "Al", "Ti", "Ti", "Ti", "Ti", "Ti", "Ti", "Ti", "Ti", "Al", "Al", "Al", "Al", "Al", "Al", "Al", "Al", "Ti", "Ti", "Ti", "Ti", "Ti", "Ti", "Ti", "Ti", "Al", "Al", "Al", "Al", "Al", "Al", "Al", "Al"], "positions_angstrom": [[-2.985, -6.916, 5.5], [-4.482, -4.324, 5.5], [-5.979, -1.732, 5.5], [-7.476, 0.861, 5.5], [0.008, -6.916, 5.5], [-1.488, -4.324, 5.5], [-2.985, -1.732, 5.5], [-4.482, 0.861, 5.5], [-7.476, -4.324, 5.5], [-8.972, -1.732, 5.5], [0.008, -1.732, 5.5], [1.505, -9.509, 5.5], [-5.979, -6.916, 5.5], [-4.482, -6.052, 5.5], [-5.979, -3.46, 5.5], [-7.476, -0.868, 5.5], [-8.972, 1.725, 5.5], [-1.489, -6.052, 5.5], [-2.985, -3.46, 5.5], [-4.482, -0.868, 5.5], [-2.985, -8.645, 5.5], [1.505, -6.052, 5.5], [0.008, -3.46, 5.5], [-1.489, -0.868, 5.5], [0.008, -8.645, 5.5], [-7.476, -6.052, 5.5], [-4.482, -7.78, 6.964], [-5.978, -5.187, 6.964], [-7.475, -2.595, 6.964], [-8.972, -0.002, 6.964], [-1.488, -7.78, 6.964], [-2.985, -5.187, 6.964], [-4.482, -2.595, 6.964], [-5.978, -0.002, 6.964], [1.506, -7.78, 6.964], [0.009, -5.187, 6.964], [-1.488, -2.595, 6.964], [-2.985, -0.002, 6.964], [-10.469, 2.59, 6.964], [-2.994, -6.913, 8.723], [-4.49, -4.321, 8.723], [-5.987, -1.728, 8.723], [-7.484, 0.864, 8.723], [0.0, -6.913, 8.723], [-1.497, -4.321, 8.723], [-2.994, -1.728, 8.723], [-4.49, 0.864, 8.723], [-7.484, -4.321, 8.723], [-8.98, -1.728, 8.723], [0.0, -1.728, 8.723], [1.497, -9.506, 8.723], [-5.987, -6.913, 8.723], [-4.49, -6.049, 8.723], [-5.987, -3.457, 8.723], [-7.484, -0.864, 8.723], [-8.981, 1.728, 8.723], [-1.497, -6.049, 8.723], [-2.994, -3.457, 8.723], [-4.49, -0.864, 8.723], [-2.994, -8.642, 8.723], [1.497, -6.049, 8.723], [0.0, -3.457, 8.723], [-1.497, -0.864, 8.723], [-0.0, -8.642, 8.723], [-7.484, -6.049, 8.723], [-4.499, -7.775, 10.325], [-5.996, -5.19, 10.361], [-7.494, -2.598, 10.34], [-8.987, -0.002, 10.329], [-1.5, -7.774, 10.327], [-3.002, -5.195, 10.336], [-4.499, -2.588, 10.329], [-5.994, -0.005, 10.329], [1.492, -7.782, 10.339], [-0.007, -5.194, 10.329], [-1.504, -2.593, 10.327], [-2.996, -0.007, 10.326], [-0.002, 0.001, 10.335], [-2.992, -6.91, 11.974], [-4.503, -4.323, 11.945], [-5.992, -1.717, 11.952], [-7.489, 0.856, 11.94], [-0.002, -6.925, 12.034], [-1.506, -4.333, 11.913], [-2.997, -1.731, 12.009], [-4.498, 0.863, 11.888], [-7.491, -4.314, 12.048], [-8.999, -1.733, 11.895], [0.006, -1.734, 12.011], [1.491, -9.525, 11.886], [-5.973, -6.918, 11.922], [-4.484, -6.05, 12.028], [-5.986, -3.438, 11.876], [-7.5, -0.873, 12.031], [-8.977, 1.72, 11.912], [-1.5, -6.071, 11.989], [-3.004, -3.459, 11.889], [-4.5, -0.85, 11.998], [-3.0, -8.643, 11.9], [1.481, -6.061, 11.928], [-0.011, -3.464, 11.927], [-1.492, -0.879, 11.949], [-0.004, -8.653, 11.924], [-7.472, -6.06, 12.012], [-4.332, -7.763, 13.615], [-6.059, -4.454, 13.815], [-8.038, -2.558, 13.712], [-9.019, 0.037, 13.623], [-1.456, -8.003, 13.6], [-3.156, -4.872, 13.654], [-4.588, -2.327, 13.656], [-6.009, 0.096, 13.624], [1.496, -8.093, 13.636], [-0.294, -5.166, 13.66], [-1.497, -2.642, 13.599], [-2.747, -0.082, 13.621], [-7.07, -7.706, 13.671], [-5.559, -8.162, 15.924], [-6.876, -2.925, 15.972], [-8.237, -7.381, 15.944], [-9.569, -2.16, 15.925], [-10.743, -6.673, 15.885], [-12.25, -1.591, 15.866], [-13.348, -6.125, 15.848], [-14.843, -1.033, 15.913], [-4.684, -10.698, 15.915], [-6.277, -5.6, 16.046], [-7.445, -9.978, 15.899], [-8.837, -4.719, 16.062], [-10.046, -9.358, 15.89], [-11.466, -4.117, 15.922], [-12.567, -8.702, 15.947], [-14.135, -3.609, 15.914], [-6.251, -11.065, 18.265], [-7.764, -5.91, 18.318], [-8.881, -10.442, 18.247], [-10.373, -5.25, 18.29], [-11.495, -9.822, 18.271], [-12.973, -4.623, 18.259], [-3.622, -11.745, 18.288], [-5.117, -6.583, 18.292], [-4.368, -9.156, 18.28], [-5.871, -3.992, 18.319], [-7.017, -8.495, 18.293], [-8.492, -3.294, 18.318], [-9.646, -7.856, 18.289], [-11.109, -2.66, 18.284], [-12.238, -7.21, 18.28], [-13.726, -2.046, 18.294], [-5.875, -9.573, 20.647], [-7.372, -4.388, 20.647], [-8.494, -8.925, 20.647], [-9.991, -3.74, 20.647], [-11.114, -8.277, 20.647], [-12.61, -3.092, 20.647], [-3.256, -10.222, 20.647], [-4.752, -5.037, 20.647], [-4.004, -7.629, 20.647], [-5.501, -2.444, 20.647], [-6.624, -6.981, 20.647], [-8.12, -1.796, 20.647], [-9.243, -6.333, 20.647], [-10.74, -1.148, 20.647], [-11.862, -5.685, 20.647], [-13.359, -0.5, 20.647], [-5.512, -8.105, 22.955], [-7.009, -2.92, 22.955], [-8.131, -7.457, 22.955], [-9.628, -2.272, 22.955], [-10.75, -6.809, 22.955], [-12.247, -1.624, 22.955], [-13.37, -6.161, 22.955], [-14.867, -0.976, 22.955], [-4.763, -10.698, 22.955], [-6.26, -5.513, 22.955], [-7.383, -10.05, 22.955], [-8.88, -4.865, 22.955], [-10.002, -9.402, 22.955], [-11.499, -4.217, 22.955], [-12.621, -8.753, 22.955], [-14.118, -3.568, 22.955]]}, "structure_relaxed_by_DFT": {"cell_angstrom": [[-10.477, 2.592, 0.0], [2.994, -10.37, 0.0], [0.0, 0.0, 28.455]], "elements": ["B", "B", "B", "B", "B", "B", "B", "B", "B", "B", "B", "B", "B", "B", "B", "B", "B", "B", "B", "B", "B", "B", "B", "B", "B", "B", "Al", "Al", "Al", "Al", "Al", "Al", "Al", "Al", "Al", "Al", "Al", "Al", "Al", "B", "B", "B", "B", "B", "B", "B", "B", "B", "B", "B", "B", "B", "B", "B", "B", "B", "B", "B", "B", "B", "B", "B", "B", "B", "B", "Al", "Al", "Al", "Al", "Al", "Al", "Al", "Al", "Al", "Al", "Al", "Al", "Al", "B", "B", "B", "B", "B", "B", "B", "B", "B", "B", "B", "B", "B", "B", "B", "B", "B", "B", "B", "B", "B", "B", "B", "B", "B", "B", "Al", "Al", "Al", "Al", "Al", "Al", "Al", "Al", "Al", "Al", "Al", "Al", "Al", "Ti", "Ti", "Ti", "Ti", "Ti", "Ti", "Ti", "Ti", "Al", "Al", "Al", "Al", "Al", "Al", "Al", "Al", "Ti", "Ti", "Ti", "Ti", "Ti", "Ti", "Ti", "Ti", "Al", "Al", "Al", "Al", "Al", "Al", "Al", "Al", "Ti", "Ti", "Ti", "Ti", "Ti", "Ti", "Ti", "Ti", "Al", "Al", "Al", "Al", "Al", "Al", "Al", "Al", "Ti", "Ti", "Ti", "Ti", "Ti", "Ti", "Ti", "Ti", "Al", "Al", "Al", "Al", "Al", "Al", "Al", "Al"], "positions_angstrom": [[-2.985, -6.916, 5.5], [-4.482, -4.324, 5.5], [-5.979, -1.732, 5.5], [-7.476, 0.861, 5.5], [0.008, -6.916, 5.5], [-1.488, -4.324, 5.5], [-2.985, -1.732, 5.5], [-4.482, 0.861, 5.5], [-7.476, -4.324, 5.5], [-8.972, -1.732, 5.5], [0.008, -1.732, 5.5], [1.505, -9.509, 5.5], [-5.979, -6.916, 5.5], [-4.482, -6.052, 5.5], [-5.979, -3.46, 5.5], [-7.476, -0.868, 5.5], [-8.972, 1.725, 5.5], [-1.489, -6.052, 5.5], [-2.985, -3.46, 5.5], [-4.482, -0.868, 5.5], [-2.985, -8.645, 5.5], [1.505, -6.052, 5.5], [0.008, -3.46, 5.5], [-1.489, -0.868, 5.5], [0.008, -8.645, 5.5], [-7.476, -6.052, 5.5], [-4.482, -7.78, 6.964], [-5.978, -5.187, 6.964], [-7.475, -2.595, 6.964], [-8.972, -0.002, 6.964], [-1.488, -7.78, 6.964], [-2.985, -5.187, 6.964], [-4.482, -2.595, 6.964], [-5.978, -0.002, 6.964], [1.506, -7.78, 6.964], [0.009, -5.187, 6.964], [-1.488, -2.595, 6.964], [-2.985, -0.002, 6.964], [-10.469, 2.59, 6.964], [-2.994, -6.913, 8.723], [-4.49, -4.321, 8.723], [-5.987, -1.728, 8.723], [-7.484, 0.864, 8.723], [0.0, -6.913, 8.723], [-1.497, -4.321, 8.723], [-2.994, -1.728, 8.723], [-4.49, 0.864, 8.723], [-7.484, -4.321, 8.723], [-8.98, -1.728, 8.723], [0.0, -1.728, 8.723], [1.497, -9.506, 8.723], [-5.987, -6.913, 8.723], [-4.49, -6.049, 8.723], [-5.987, -3.457, 8.723], [-7.484, -0.864, 8.723], [-8.981, 1.728, 8.723], [-1.497, -6.049, 8.723], [-2.994, -3.457, 8.723], [-4.49, -0.864, 8.723], [-2.994, -8.642, 8.723], [1.497, -6.049, 8.723], [0.0, -3.457, 8.723], [-1.497, -0.864, 8.723], [0.0, -8.642, 8.723], [-7.484, -6.049, 8.723], [-4.496, -7.765, 10.311], [-5.994, -5.18, 10.345], [-7.491, -2.595, 10.324], [-8.981, 0.007, 10.319], [-1.497, -7.765, 10.317], [-3.003, -5.185, 10.322], [-4.498, -2.596, 10.309], [-5.989, 0.01, 10.314], [1.501, -7.772, 10.334], [-0.001, -5.185, 10.316], [-1.499, -2.593, 10.314], [-2.992, 0.013, 10.31], [0.003, 0.014, 10.32], [-2.996, -6.887, 11.986], [-4.51, -4.293, 11.952], [-6.011, -1.701, 11.953], [-7.488, 0.884, 11.934], [-0.003, -6.914, 12.016], [-1.507, -4.313, 11.936], [-2.997, -1.72, 11.993], [-4.492, 0.873, 11.908], [-7.503, -4.3, 12.001], [-9.008, -1.718, 11.922], [0.004, -1.716, 12.0], [1.501, -9.507, 11.918], [-5.981, -6.888, 11.953], [-4.497, -6.02, 12.02], [-6.001, -3.417, 11.92], [-7.507, -0.848, 12.011], [-8.976, 1.746, 11.928], [-1.503, -6.053, 11.985], [-3.009, -3.439, 11.907], [-4.501, -0.838, 11.99], [-2.999, -8.622, 11.93], [1.479, -6.048, 11.944], [-0.017, -3.451, 11.934], [-1.488, -0.859, 11.962], [0.006, -8.643, 11.943], [-7.475, -6.036, 12.007], [-4.353, -7.779, 13.61], [-6.038, -4.725, 13.754], [-7.902, -2.544, 13.678], [-8.996, 0.065, 13.652], [-1.451, -7.991, 13.626], [-3.116, -4.942, 13.652], [-4.641, -2.465, 13.608], [-5.986, 0.08, 13.625], [1.474, -8.079, 13.689], [-0.233, -5.162, 13.651], [-1.518, -2.653, 13.615], [-2.833, -0.089, 13.625], [-7.17, -7.739, 13.653], [-5.566, -8.192, 15.953], [-6.884, -2.988, 16.014], [-8.23, -7.415, 16.003], [-9.53, -2.2, 15.968], [-10.753, -6.706, 15.929], [-12.238, -1.619, 15.912], [-13.354, -6.163, 15.895], [-14.853, -1.083, 15.954], [-4.668, -10.727, 15.971], [-6.274, -5.609, 16.139], [-7.444, -10.016, 15.96], [-8.842, -4.774, 16.146], [-10.046, -9.386, 15.964], [-11.456, -4.139, 15.987], [-12.564, -8.757, 15.979], [-14.126, -3.635, 15.974], [-6.244, -11.061, 18.3], [-7.753, -5.908, 18.38], [-8.881, -10.438, 18.302], [-10.373, -5.262, 18.351], [-11.497, -9.834, 18.33], [-12.964, -4.624, 18.31], [-3.621, -11.755, 18.328], [-5.101, -6.579, 18.342], [-4.365, -9.165, 18.292], [-5.861, -4.001, 18.344], [-7.012, -8.5, 18.31], [-8.488, -3.31, 18.342], [-9.645, -7.862, 18.312], [-11.102, -2.667, 18.302], [-12.239, -7.226, 18.285], [-13.716, -2.053, 18.309], [-5.869, -9.568, 20.667], [-7.366, -4.383, 20.667], [-8.488, -8.92, 20.667], [-9.985, -3.735, 20.667], [-11.107, -8.272, 20.667], [-12.604, -3.087, 20.667], [-3.249, -10.216, 20.667], [-4.746, -5.031, 20.667], [-3.998, -7.624, 20.667], [-5.494, -2.439, 20.667], [-6.617, -6.976, 20.667], [-8.114, -1.791, 20.667], [-9.236, -6.328, 20.667], [-10.733, -1.143, 20.667], [-11.856, -5.68, 20.667], [-13.352, -0.495, 20.667], [-5.505, -8.1, 22.975], [-7.002, -2.915, 22.975], [-8.125, -7.452, 22.975], [-9.622, -2.267, 22.975], [-10.744, -6.804, 22.975], [-12.241, -1.619, 22.975], [-13.363, -6.156, 22.975], [-14.86, -0.971, 22.975], [-4.757, -10.692, 22.975], [-6.254, -5.508, 22.975], [-7.376, -10.044, 22.975], [-8.873, -4.859, 22.975], [-9.996, -9.396, 22.975], [-11.492, -4.211, 22.975], [-12.615, -8.748, 22.975], [-14.112, -3.563, 22.975]]}, "notes_on_the_results": {"warnings": ["By PET-MAD's energies of known phases, these two would react, by 0.46 eV an atom. This is their contact before any new phase has grown."]}, "run_times": ["search of a film's placings with PET-MAD (181 atoms): 146 s on 16 vCPUs (Intel Xeon).", "r²SCAN+rVV10 relaxation of a slab, 5 runs (64 to 181 atoms): 55 to 724 s each on 16 vCPUs (AMD EPYC, Intel Xeon)."]}